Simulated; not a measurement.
{"film": "amorphous In–Ga–Zn oxide (In:Ga:Zn = 3:1:2)", "defect": "an oxygen vacancy", "method": "Plane-wave PAW DFT in VASP 6.6.1, with the potentials In_d, Ga_d_GW, Zn, O and H, at 450 eV, in a periodic amorphous cell of about 72 metal atoms, made self-consistent at the one k-point (¼, ¼, ¼). Each run begins with a rough one in PBEsol, which in a charged cell gives a BRMIX warning, as it starts from neutral atoms. Every run is a single point at a structure that r²SCAN relaxed in our DFT code, in a cell that a learned potential had quenched. A defect's structure is a minimum from a search about one site. It needn't be the lowest there, nor its charge the stable one. The cell has one defect for about 100 O, and a uniform background cancels any charge. Its O are matched to the perfect film's by the least movement, which also names any vacant site, and a distance from the defect is from the nearest of that site and its H. r²SCAN and LAK are meta-GGAs, and HSE06 is a screened hybrid. A quadrupole coupling, as NMR sees it, is C_Q = eQV_zz/h, where V_zz is the largest principal value in size of the electric field gradient at the nucleus, with the atoms at rest and no spin. η is that tensor's asymmetry, from 0 to 1, and near 1 the sign of C_Q means little. Q is 2.85783 for ²H, −25.58 for ¹⁷O, 772 for ¹¹⁵In, 107 for ⁷¹Ga and 122 for ⁶⁷Zn, in mb (Pyykkö, Mol. Phys. 116, 1328, 2018), the last good to 8%. The cores are frozen, so their polarisation is left out. The atoms described are any H, any hydroxyl's O, the nearest metal to any H on metal and, where electrons are trapped, the nearby metal or pair of metals whose spheres gain most s electrons in r²SCAN. Beside an H, those must also match the metals that hold the electrons in our DFT code. If that leaves no O or no metal, the most changed one is added, which is that within 4 Å whose 1s level the defect moves most, up or down. In, Ga and Zn count as bonded to O within 2.65, 2.35 and 2.5 Å, and to H within 2.45, 2.2 and 2.25, and H to O within 1.3.", "film's_making": "The film is modelled by 7 cubic, periodic and stoichiometric cells of 168 atoms, with no surface and no hydrogen of their own. A learned potential cooled each from a melt, at 10 K/ps from 1,900 to 700 K, at no pressure. 1 more of this film's cells was dropped for beginning to crystallise. r²SCAN relaxed the cells to zero pressure, though a cube keeps a shear stress of about 1 GPa, and aged them: it put a vacancy (neutral, and +2) or a proton at each O, or a hydride beside each metal atom, relaxed, undid that and relaxed again, and kept any form that was over 0.04 eV lower with no O–O or metal–metal bond. A wider search can still find lower ones. A sputtered or ALD film isn't made so, and its structure may differ.", "known_errors": "Against PySCF's r²SCAN with all electrons in 11 small molecules, the gradients at In, Ga and Zn were on average 10 to 12% too small with the usual potentials, and 2 to 4% with semicore ones, which free the next s and p shells. With either they were about 4% too small at O, and 3% too large at H. In four cells of amorphous InGaZnO₄, semicore potentials raised In's by 10%, Ga's by 9% and Zn's by 4%. No value here is corrected for that. In five defects' cells with the usual potentials, a cutoff of 600 eV or four k-points moved an element's in r²SCAN by under 1% on average. No larger cell was tried, and no second code has repeated a film.", "lab_check": "Against seven measured couplings of Zn, Ga and O in crystalline oxides and hydroxides, r²SCAN's median miss was 20%, which misses our bar of 15%, LAK's 20% and HSE06's 18%. r²SCAN's were 20 to 26% too small at three Ga, 43% at the one Zn, and up to 17% too large at three O. With semicore potentials, which we tried afterwards, its median miss was 18%. We found none at In or H, or in a film.", "series": "Quadrupole couplings: oxygen vacancies in amorphous In–Ga–Zn oxide (In:Ga:Zn = 3:1:2)", "cell": {"name": "cell 6, site 148", "atoms_with_no_defect": "In36 Ga12 Zn24 O96", "side_Å": 12.86, "film's_density_g/cm³": 6.19}, "charge": "0", "metals_about_the_vacant_site_in_the_perfect_film": "InZn2", "atoms_within_4_Å_of_the_defect_or_described_below,_by_their_numbers_in_this_cell,_xyz_in_Å": "the vacant site: 0.00 0.00 0.00; Zn 58: -1.41 -0.24 -0.84; Zn 71: -0.65 0.03 1.68; In 10: 1.22 -1.37 0.06; O 83: -1.71 1.63 -1.47; O 108: -1.35 1.85 1.92; O 100: 3.08 0.05 0.38; O 72: -3.16 -0.11 0.08; O 141: 2.02 1.80 -1.72; O 139: 1.97 -1.23 -2.25; In 11: 0.06 2.55 -1.99; O 82: -1.80 -1.50 -2.23; O 73: -1.90 -1.39 2.31; O 143: 2.02 2.18 1.49; O 125: 0.92 -2.49 1.99; O 158: 0.67 0.02 3.27; O 135: 0.44 -3.18 -1.05; Ga 37: 2.91 1.85 -0.12; Zn 50: -0.84 -3.04 1.65; Zn 67: -2.99 1.88 0.56; O 101: 0.32 0.81 -3.54; Ga 40: 2.04 0.45 -3.02; In 14: 0.09 -2.41 -2.97; In 25: 0.32 3.31 1.92; O 75: -0.15 3.85 -0.28; In 12: 2.73 0.57 2.69", "nuclei": [{"nucleus": "¹⁷O of atom 83", "is": "the most changed O within 4 Å", "neighbours_(and_how_many_O_each_metal_has)": "Ga at 1.85 Å (4 O), Zn at 2.00 Å (3 O), In at 2.05 Å (5 O), Zn at 2.42 Å (6 O)", "from_the_defect_Å": 2.78, "in_the_perfect_film": "Ga at 1.83 Å (4 O), Zn at 1.97 Å (4 O), In at 2.05 Å (5 O), Zn at 2.42 Å (6 O)", "moved_from_there_Å": 0.16, "in_the_perfect_film_in_r²SCAN": {"C_Q_MHz": 3.57, "η": 0.93}, "C_Q_MHz": {"r²SCAN": 4.31, "LAK": 3.98, "HSE06": 4.53}, "η": {"r²SCAN": 0.69, "LAK": 0.75, "HSE06": 0.66}}, {"nucleus": "¹¹⁵In of atom 10", "is": "a metal with a share of the trapped electrons", "neighbours": "O at 2.18, 2.25, 2.26, 2.36 and 2.43 Å; nearest metal Zn at 2.84 Å", "from_the_defect_Å": 1.83, "in_the_perfect_film": "O at 2.05, 2.12, 2.18, 2.23, 2.27 and 2.35 Å; nearest metal Zn at 3.07 Å", "moved_from_there_Å": 0.24, "s_electrons_gained_in_r²SCAN": 0.09, "in_the_perfect_film_in_r²SCAN": {"C_Q_MHz": -290, "η": 0.19}, "C_Q_MHz": {"r²SCAN": -277, "LAK": -290, "HSE06": -298}, "η": {"r²SCAN": 0.07, "LAK": 0.07, "HSE06": 0.08}}], "other_atoms_within_4_Å": {"columns": "the atom (and its neighbours), its distance from the defect in Å, C_Q in MHz in the perfect film in r²SCAN, the same here in r²SCAN, LAK and HSE06, and η here in r²SCAN", "rows": ["Zn 58 (3 O, was 4 O) 1.66 -15.3 -13.0 -12.7 -13.3 0.17", "Zn 71 (3 O, was 4 O) 1.80 13.4 -10.5 -10.3 -10.6 0.12", "O 108 (InGaZn2) 2.99 -2.07 -2.27 -2.22 2.39 0.99", "O 100 (In3Ga) 3.10 2.80 2.84 2.66 2.91 0.40", "O 72 (InZn3) 3.17 2.39 3.06 2.87 3.17 0.64", "O 141 (InGa2) 3.21 5.17 5.21 4.85 5.45 0.30", "O 139 (In3Ga) 3.23 2.96 2.97 2.80 3.12 0.61", "In 11 (5 O) 3.23 -215 -197 -196 -206 0.43", "O 82 (InGaZn) 3.23 5.26 5.42 5.06 5.65 0.91", "O 73 (In2Zn2) 3.30 2.76 2.68 2.55 2.75 0.89", "O 143 (In2Ga) 3.32 4.63 4.67 4.33 4.90 0.19", "O 125 (InGaZn) 3.32 3.55 2.78 2.61 2.93 0.78", "O 158 (InGaZn2) 3.33 1.96 1.47 1.43 1.56 0.93", "O 135 (In3Zn) 3.37 2.13 1.89 1.71 2.09 0.25", "Ga 37 (4 O) 3.45 20.4 19.5 19.3 20.1 0.30", "Zn 50 (4 O) 3.56 -32.6 -31.1 -31.2 -32.7 0.61", "Zn 67 (6 O) 3.58 12.5 12.0 12.4 12.2 0.27", "O 101 (InGa2) 3.65 4.42 4.59 4.34 4.80 0.56", "Ga 40 (4 O) 3.68 8.6 9.8 9.9 10.2 0.81", "In 14 (6 O) 3.82 -275 -248 -246 -260 0.42", "In 25 (6 O) 3.84 -182 -216 -215 -225 0.57", "O 75 (In3Ga) 3.86 -2.64 -2.49 -2.33 -2.60 0.77", "In 12 (6 O) 3.87 -108 -107 -106 -113 0.59"]}, "run_times": ["r²SCAN ground state, with core levels and field gradients, in VASP, 2 runs (167 to 168 atoms): 642 to 914 s each on 16 vCPUs (AMD EPYC, Intel Xeon).", "LAK ground state, with core levels and field gradients, in VASP (167 atoms): 1,021 s on 16 vCPUs (AMD EPYC).", "HSE06 ground state, with core levels and field gradients, in VASP (167 atoms): 3,163 s on 16 vCPUs (AMD EPYC)."]}